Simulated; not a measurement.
{"formula": "HfCr2Pt9", "space_group": "P4/mmm", "property": "Bader charges", "method": {"name": "r²SCAN, with Bader's analysis of the density", "program": "our DFT code", "known_error": "In our tests on over 100 crystals, our DFT code's and VASP's mean charges of an element differed by 0.01 e in the median, and by about 0.3 e at most, in perchlorates, where our DFT code's match a calculation with all the electrons."}, "notes": ["Sites are numbered by element in the order of the structure's list, and are given only where an element's atoms differ by 0.05 e or more.", "A Bader charge is not an oxidation state: in a salt it's usually smaller, and in an alloy it also counts how the atoms share the space.", "Our own script averages the atoms' charges, and gives any maximum of the density on a bond between two like atoms of a non-metal or metalloid to those atoms.", "Electrons between the atoms, as in an electride, count as an atom's unless the density has a maximum there.", "The values leave out spin–orbit coupling.", "The remaining notes are on the crystal's structure and ground state.", "r²SCAN puts the magnetic metals Cr, Fe and Co too low in energy beside many of their compounds, so one that has been made can seem unstable, most of all where that element is among its competing phases.", "r²SCAN can give a metal moments that are too large, or that the real one lacks, and can choose the wrong order."], "caution": "The crystal's structure or ground state is in some doubt; see the notes after the results.", "structure": {"cell": {"a": 3.94, "c": 11.798}, "sites": [["Hf", "1a", 0, 0, 0], ["Cr", "2g", 0, 0, 0.3411], ["Pt", "1c", 0.5, 0.5, 0], ["Pt", "2e", 0, 0.5, 0.5], ["Pt", "2h", 0.5, 0.5, 0.335], ["Pt", "4i", 0, 0.5, 0.1704]], "relaxed_in": "r²SCAN", "starting_structure": "a guess, made by putting other elements into another crystal's structure, and relaxing or resizing it with learned potentials"}, "values": {"mean_charges_e": {"Hf": 2.0, "Cr": 1.17, "Pt": -0.48}, "charges_of_unlike_sites_e": {"Pt1": -0.64, "Pt2": -0.42, "Pt3": -0.41, "Pt4": -0.51}, "mean_basin_volumes_Å3": {"Hf": 11.1, "Cr": 9.7, "Pt": 17.0}}, "ground_state": {"method": "r²SCAN", "program": "our DFT code", "energy_above_hull_meV_per_atom": 1, "magnetic_order": "ferromagnetic", "kind_of_order_is_decided_in_this_method": false}, "notes_on_the_results": {"notes": ["The remaining notes are on the crystal's structure and ground state.", "The magnetic order is undecided, since the lowest states are too close to rank with confidence."]}, "run_times": {"this_property": ["Our DFT code, r²SCAN single point with Bader charges (12 atoms, 1,024 k-points, spin-polarised): 64 s on 16 vCPUs (AMD EPYC)."]}}